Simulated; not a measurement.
{"formula": "Ti2TaO6", "space_group": "C2/m", "property": "refractive index and optical absorption", "method": {"name": "r²SCAN+U by independent particles, moved to HSE06's gap, without excitons, local fields, phonons or spin–orbit coupling", "program": "dft", "known_error": "We have no test on magnets, and in our tests on 54 other crystals with direct gaps over 1.2 eV, it missed the refractive index measured below the gap by 3% on average."}, "notes": ["In a magnet one shift for all transitions is crude, and those within an ion's own shell, which colour many such crystals, are missing.", "HSE06 can hold up moments and open a false gap in a compound that is really a metal, as many with one d electron or a mixed valence are.", "The onsets share the error of HSE06's gap. In our tests on seven magnetic oxides of Ti or V, HSE06's gap was 0.9 to 2.2 eV wider than the measured one.", "The remaining notes are on the crystal's structure and ground state.", "r²SCAN+U can choose the wrong magnetic order, or give one to a crystal that really has none.", "A U can give moments to a compound with one d electron that really has none, as it does the metal SrVO₃, and VO₂, whose ions really pair."], "structure": {"cell": {"a": 5.006, "b": 8.608, "c": 4.472, "beta": 91.35}, "sites": [["Ti", "4g", 0, 0.3413, 0], ["Ta", "2c", 0, 0, 0.5], ["O", "4i", 0.327, 0, 0.2528], ["O", "8j", 0.165, 0.1639, 0.7612]], "relaxed_in": "r²SCAN+U (U = 1.4 eV on Ti)", "starting_structure": "a calculated one, made by putting other elements into a structure from the Materials Project or the Crystallography Open Database and relaxing it with the learned potential PET-OMat"}, "values": {"refractive_index_at_long_wavelengths": 2.65, "electronic_permittivity": 7.13, "refractive_index_at_589_nm": 2.26, "refractive_index_at_589_nm_by_polarisation": {"along b": 1.72, "at 12° from c": 2.48, "at 11° from a": 2.57}, "birefringence_at_long_wavelengths": 0.665, "birefringence_at_589_nm": 0.847, "abbe_number": null, "onset_of_direct_absorption_at_1_per_μm_eV": 1.47, "onset_above_band_gap_eV": 0.07, "onset_of_direct_absorption_at_10_per_μm_eV": 1.78, "direct_absorption_at_589_nm_per_μm": 24, "efficiency_of_an_ideal_solar_cell_0.5_μm_thick_by_direct_absorption_percent": 30.2}, "ground_state": {"method": "r²SCAN+U", "program": "dft", "energy_above_hull_meV_per_atom": 48, "magnetic_order": "antiferromagnetic"}, "notes_on_the_results": {"notes": ["Every transition is moved up by 0.61 eV, which makes the least direct gap 1.44 eV, as in HSE06. The band gap in HSE06 is 1.41 eV, and without phonons nothing is absorbed between the two.", "The transition across r²SCAN+U's least direct gap is weak: its Kane energy 2|p|²/m is 0.06 eV, as a mean over polarisations. No transition at that point up to 3.0 eV higher has a mean Kane energy of 1 eV.", "Some polarisation reaches 1 per μm at 1.45 eV, and at 1.67 eV all of them do, a spread of 0.22 eV. The first polarisation lies along b and the last at 37° from a, 90° apart.", "Up to 8 eV, the mean ε₂, smoothed, has peaks of 10 at 1.9 eV and 8.1 at 5.4 eV.", "Light of 589 nm lies above the direct gap, so the index there is the real part of a complex one, which we haven't tested and which can change fast with the wavelength. The mean index doesn't rise from 656 nm to 486, where it is 3.45 and 1.95, so it has no Abbe number.", "The mean indices, the absorption, its onsets and the efficiency are from n and k averaged over the three principal polarisations, whose permittivities are the eigenvalues of the complex tensor. The electronic permittivity is the mean of those eigenvalues in the static limit, and so needn't be the mean index squared. At 589 nm the three polarisations have indices of 1.72, 2.49 and 2.57, and coefficients 4πk/λ of 62, 7.0 and 2.7 per μm. The onsets that are given for single polarisations are for linear ones, which needn't be these. Where the polarisations differ much, a real film or powder can be far from their mean, depending on its grains' size and orientation. Strong transitions at lower photon energies push at least one polarisation's ε₁ near or below zero there. Local fields and those transitions' lifetimes would move and weaken that resonance, so the values at this wavelength are only rough.", "Sunlight (AM1.5G) offers 32.7 mA/cm² above the band gap of 1.41 eV, of which a film 500 nm thick on a mirror, with no reflection at its front, absorbs 29.7. With only the radiative loss of a perfect absorber with that gap, a film's efficiency would be 30.2%.", "The remaining notes are on the crystal's structure and ground state.", "The crystal's relaxation began in space group P-31m with 9 atoms in the primitive cell, and didn't keep that symmetry."]}, "run_times": {"this_property": ["HSE06 single point with band energies (18 atoms, 36 k-points, bands at 6 k-points, spin-polarised): 28 s on 16 vCPUs (AMD EPYC).", "r²SCAN+U single point with independent-particle optics, 2 runs (18 atoms, 216 k-points, spin-polarised): 22 s (1 k-point for the optics, 53 empty bands) and 18 min (76 empty bands) on 16 vCPUs (AMD EPYC).", "Together these used 5.0 vCPU-hours."]}}